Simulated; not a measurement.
{"material": "amorphous Hf₄₆Al₂₅Zr₁₇Si₁₂ oxide", "family": "amorphous high-κ oxides", "design": {"base": "Hf", "second": "Zr", "second_percent": 17, "third": "Si", "third_percent": 12, "fourth": "Al", "fourth_percent": 25, "nitrogen": 0}, "nominal_atomic_percent": {"Al": 8.7, "Hf": 16.0, "O": 65.22, "Si": 4.17, "Zr": 5.91}, "method": "One cell of this glass, which learned potentials quenched from the melt and DFT then relaxed. One cell's values scatter about the glass's. Springs kept the hot anions from pairing. So fast a quench leaves more disorder than a real glass has, and the composition may really crystallise or unmix. VASP then calculated the cells in r²SCAN+rVV10 at one k-point, without spin. A cell counts as relaxed if no force is over 0.15 eV/Å. A learned potential proposes how the ions follow a strain or a field, and directions in which it slides are pinned. That can leave one cell's modulus a fifth too high. The moduli are Voigt's averages, an upper bound. Neighbours are counted within 1.32 times the cation's usual distance to its three nearest anions, and their means are over the cations. The mean bond length averages each kind of bond's median. The formation energy is from the elements' crystals and molecules, whose runs had their own cutoff and k-meshes, with no correction. The electrons' responses are plain r²SCAN's. The spectrum is of independent electrons on a finer mesh, with the empty bands raised by HSE06's shift. Tauc's line is fitted where α is 30,000 to 200,000 per cm, and no gap is given where it ends well below the cells' lowest transitions. The index is at 633 nm, from ε∞ in a finite field, with that spectrum's dispersion.", "check_against_measurements": {"summary": "Against measurements on dense films and bulk glasses of oxides and oxynitrides, this method's mean error, and its root-mean-square error in a change, were: density 1% low and 5% (45 cases); Young's modulus 18% low and 21% (29 cases); index 1% high and 3% (34 cases); dielectric constant κ 3% low and 37% (76 cases); Tauc gap 13% low and 23% (31 cases, and 1 with no value). Over amorphous materials of all sorts, they were 1% high and 2% for 50 bond lengths, and 1% high and 13% for 53 coordination numbers. No formation energy or thermal conductivity was compared.", "properties": {"density": {"bar": "met", "least_change_taken_as_resolved": "12%"}, "Young's modulus": {"bar": "missed, with an error in a change of 21% (23% among films), against a bar of 11% and 64% for predicting no change", "least_change_taken_as_resolved": "26%"}, "refractive index": {"bar": "missed, with an error in a change of 4.1% among films, against a bar of 3.5% and 19% for predicting no change", "least_change_taken_as_resolved": "7%"}, "dielectric constant κ": {"bar": "missed, with an error in a change of 37% (45% among films), against a bar of 15% and 90% for predicting no change", "least_change_taken_as_resolved": "57%"}, "Tauc gap": {"bar": "missed, with an error in a change of 23%, against a bar of 9% and 39% for predicting no change", "least_change_taken_as_resolved": "26%"}, "mean bond length": {"bar": "missed, with an error in a change of 2.7% among films, against a bar of 2% and 22% for predicting no change", "least_change_taken_as_resolved": "4%"}, "mean coordination number": {"bar": "missed, with an error in a change of 13% (15% among films), against a bar of 10% and 69% for predicting no change", "least_change_taken_as_resolved": "17%"}}}, "atoms_in_the_cell": {"Al": 8, "Hf": 16, "O": 64, "Si": 4, "Zr": 6}, "density_g_per_cm3": 6.725, "youngs_modulus_gpa": 146.855, "mean_coordination": 5.706, "mean_bond_length_angstrom": 2.015, "formation_energy_ev_per_atom": -3.509, "static_dielectric_constant": 14.517, "refractive_index": 1.968, "tauc_gap_ev": 5.533, "bulk_modulus_gpa": 131.207, "shear_modulus_gpa": 55.904, "electronic_dielectric_constant": 3.773, "hse06_gap_between_levels_at_gamma_ev": 5.418, "failures": [], "structure_from_the_learned_potential": {"cubic_cell_side_angstrom": 10.566, "positions_angstrom": {"Al": [[5.074, 1.614, 10.564], [10.299, 8.196, 6.217], [3.619, 0.1, 3.907], [8.934, 8.447, 3.217], [3.271, 3.843, 0.126], [1.994, 7.801, 3.665], [9.661, 1.225, 8.428], [6.405, 9.748, 4.494]], "Hf": [[3.901, 3.917, 7.375], [2.618, 6.885, 8.805], [1.646, 0.696, 6.634], [1.236, 2.965, 8.945], [8.553, 1.846, 0.903], [6.128, 7.613, 8.954], [7.912, 6.373, 5.905], [9.836, 6.298, 8.752], [4.751, 6.821, 5.724], [0.843, 5.231, 1.265], [4.49, 6.106, 2.325], [5.946, 9.643, 1.533], [0.99, 0.446, 2.898], [6.051, 3.245, 2.338], [2.686, 3.182, 3.824], [8.117, 5.721, 1.121]], "O": [[5.215, 8.858, 5.5], [3.615, 0.144, 5.694], [4.424, 7.118, 9.563], [10.362, 9.415, 2.835], [2.384, 9.489, 3.503], [6.427, 6.666, 4.598], [10.263, 2.0, 2.214], [9.588, 2.376, 9.796], [3.493, 6.844, 3.976], [1.034, 7.402, 5.055], [9.633, 8.303, 9.82], [5.414, 4.404, 8.625], [8.51, 10.423, 8.527], [2.341, 3.98, 5.595], [8.048, 2.744, 2.776], [5.193, 10.335, 3.304], [0.031, 2.036, 7.136], [5.559, 2.462, 6.736], [8.411, 4.98, 7.852], [9.597, 4.698, 2.386], [5.177, 7.869, 1.671], [7.155, 0.226, 5.644], [1.409, 4.294, 2.996], [1.444, 3.554, 0.348], [9.668, 5.203, 10.51], [3.576, 8.081, 7.062], [8.969, 7.935, 4.904], [2.813, 4.553, 9.071], [0.883, 0.805, 8.955], [4.516, 10.486, 0.288], [6.383, 5.27, 2.146], [3.011, 1.397, 2.818], [7.499, 3.644, 0.472], [3.247, 2.04, 9.975], [4.971, 4.642, 5.71], [1.372, 10.369, 0.992], [3.173, 5.827, 7.0], [4.809, 3.208, 0.764], [8.996, 10.463, 0.554], [9.919, 3.031, 4.641], [0.369, 9.788, 6.478], [1.021, 6.512, 10.123], [0.829, 7.074, 7.557], [8.924, 7.546, 7.344], [3.128, 10.347, 7.927], [2.577, 2.41, 7.524], [3.143, 5.423, 1.032], [7.029, 9.046, 10.242], [6.516, 1.283, 1.278], [1.334, 7.178, 2.129], [9.822, 5.465, 5.657], [6.254, 1.81, 9.271], [8.174, 2.296, 7.639], [4.268, 4.177, 3.114], [5.795, 2.516, 4.189], [6.269, 6.799, 7.161], [7.345, 6.304, 9.896], [7.49, 4.143, 5.572], [5.582, 9.676, 7.87], [1.456, 1.351, 4.697], [7.409, 9.314, 3.071], [2.098, 8.636, 9.88], [0.379, 4.518, 7.824], [9.019, 7.366, 1.813]], "Si": [[6.038, 3.421, 5.476], [8.549, 9.518, 9.898], [4.22, 9.562, 6.835], [9.566, 3.242, 3.128]], "Zr": [[2.622, 0.044, 9.874], [1.257, 5.622, 6.037], [9.38, 3.579, 6.478], [7.161, 3.763, 9.023], [0.574, 8.478, 0.75], [6.702, 0.815, 7.436]]}}, "structure_relaxed_by_dft": {"cubic_cell_side_angstrom": 10.55, "positions_angstrom": {"Al": [[5.059, 1.619, 10.545], [10.287, 8.175, 6.22], [3.608, 0.125, 3.899], [8.927, 8.432, 3.21], [3.267, 3.846, 0.128], [2.004, 7.793, 3.662], [9.66, 1.211, 8.409], [6.388, 9.722, 4.479]], "Hf": [[3.878, 3.905, 7.371], [2.601, 6.879, 8.792], [1.659, 0.699, 6.629], [1.216, 2.967, 8.954], [8.548, 1.855, 0.899], [6.119, 7.609, 8.924], [7.889, 6.362, 5.882], [9.808, 6.286, 8.743], [4.724, 6.805, 5.726], [0.838, 5.235, 1.275], [4.496, 6.096, 2.324], [5.94, 9.635, 1.527], [0.988, 0.449, 2.889], [6.042, 3.229, 2.335], [2.682, 3.176, 3.819], [8.104, 5.713, 1.112]], "O": [[5.2, 8.841, 5.495], [3.622, 0.158, 5.688], [4.418, 7.098, 9.533], [10.343, 9.41, 2.83], [2.384, 9.481, 3.506], [6.397, 6.65, 4.572], [10.255, 2.007, 2.209], [9.588, 2.369, 9.775], [3.491, 6.829, 3.97], [1.029, 7.392, 5.04], [9.615, 8.283, 9.799], [5.391, 4.414, 8.624], [8.504, 10.402, 8.512], [2.364, 3.964, 5.598], [8.034, 2.736, 2.782], [5.177, 10.314, 3.295], [0.035, 2.024, 7.118], [5.549, 2.463, 6.748], [8.392, 4.968, 7.839], [9.575, 4.693, 2.386], [5.168, 7.86, 1.654], [7.134, 0.222, 5.633], [1.4, 4.321, 3.026], [1.444, 3.553, 0.37], [9.657, 5.184, 10.497], [3.556, 8.068, 7.052], [8.959, 7.917, 4.894], [2.793, 4.551, 9.059], [0.888, 0.802, 8.942], [4.511, 10.473, 0.281], [6.378, 5.254, 2.13], [3.012, 1.408, 2.781], [7.5, 3.638, 0.469], [3.246, 2.049, 9.955], [4.958, 4.641, 5.712], [1.374, 10.356, 0.995], [3.157, 5.818, 6.99], [4.812, 3.221, 0.749], [8.989, 10.45, 0.556], [9.919, 3.013, 4.646], [0.378, 9.772, 6.465], [1.007, 6.508, 10.112], [0.816, 7.064, 7.536], [8.898, 7.534, 7.334], [3.133, 10.336, 7.917], [2.557, 2.402, 7.522], [3.137, 5.424, 1.032], [7.016, 9.029, 10.234], [6.504, 1.284, 1.276], [1.34, 7.178, 2.128], [9.8, 5.456, 5.64], [6.255, 1.805, 9.265], [8.169, 2.279, 7.628], [4.268, 4.165, 3.103], [5.768, 2.496, 4.193], [6.255, 6.776, 7.143], [7.352, 6.302, 9.873], [7.476, 4.132, 5.562], [5.582, 9.642, 7.868], [1.497, 1.358, 4.678], [7.399, 9.292, 3.06], [2.097, 8.622, 9.866], [0.377, 4.51, 7.806], [9.031, 7.357, 1.802]], "Si": [[6.018, 3.414, 5.475], [8.535, 9.501, 9.886], [4.215, 9.547, 6.823], [9.552, 3.24, 3.136]], "Zr": [[2.622, 0.037, 9.876], [1.255, 5.605, 6.004], [9.369, 3.571, 6.475], [7.134, 3.764, 9.007], [0.557, 8.464, 0.754], [6.706, 0.802, 7.43]]}}, "run_times": ["melt and quench on the learned potential PET-MAD-S 1.6 (with VASP's single points, to correct its pressure), 6 runs (98 to 103 atoms): 3,872 to 7,286 s each on 4 vCPUs (AMD EPYC, Intel Xeon).", "r²SCAN+rVV10 relaxation in VASP, 6 runs (98 to 103 atoms): 257 to 1,205 s each on 16 vCPUs (AMD EPYC, Intel Xeon).", "r²SCAN response to a field in VASP, 4 runs (98 to 103 atoms): 823 to 3,344 s each on 16 vCPUs (AMD EPYC, Intel Xeon).", "r²SCAN+rVV10 force constants in VASP, 4 runs (98 to 103 atoms): 461 to 720 s each on 16 vCPUs (AMD EPYC).", "r²SCAN+rVV10 elastic constants in VASP, 6 runs (98 to 103 atoms): 786 to 987 s each on 16 vCPUs (AMD EPYC, Intel Xeon).", "HSE06 levels in VASP, 4 runs (98 to 103 atoms): 192 to 274 s each on 16 vCPUs (AMD EPYC, Intel Xeon).", "r²SCAN optical spectrum in VASP, 4 runs (98 to 103 atoms): 410 to 1,017 s each on 16 vCPUs (AMD EPYC, Intel Xeon)."]}